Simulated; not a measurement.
{"formula": "Sr2PdAuAs2", "space_group": "P-6m2", "property": "Bader charges", "method": {"name": "r²SCAN, with Bader's analysis of the density", "program": "our DFT code", "known_error": "In our tests on over 100 crystals, our DFT code's and VASP's mean charges of an element differed by 0.01 e in the median, and by about 0.3 e at most, in perchlorates, where our DFT code's match a calculation with all the electrons."}, "notes": ["Sites are numbered by element in the order of the structure's list, and are given only where an element's atoms differ by 0.05 e or more.", "A Bader charge is not an oxidation state: in a salt it's usually smaller, and in an alloy it also counts how the atoms share the space.", "Our own script averages the atoms' charges, and gives any maximum of the density on a bond between two like atoms of a non-metal or metalloid to those atoms.", "Electrons between the atoms, as in an electride, count as an atom's unless the density has a maximum there.", "The values leave out spin–orbit coupling."], "values": {"mean_charges_e": {"Sr": 1.46, "Pd": -0.62, "Au": -0.69, "As": -0.8}, "charges_of_unlike_sites_e": {"As1": -0.66, "As2": -0.94}, "mean_basin_volumes_Å3": {"Sr": 19.0, "Pd": 24.8, "Au": 27.7, "As": 27.5}}, "structure": {"cell": {"a": 4.375, "c": 8.783}, "sites": [["Sr", "2g", 0, 0, 0.2415], ["Pd", "1c", "1/3", "2/3", 0], ["Au", "1f", "2/3", "1/3", 0.5], ["As", "1d", "1/3", "2/3", 0.5], ["As", "1e", "2/3", "1/3", 0]], "relaxed_in": "r²SCAN", "starting_structure": "a calculated one from the Open Quantum Materials Database"}, "ground_state": {"method": "r²SCAN", "program": "our DFT code", "energy_above_hull_meV_per_atom": 0, "magnetic_order": "none"}, "run_times": {"this_property": ["Our DFT code, r²SCAN single point with Bader charges (6 atoms, 726 k-points): 20 s on 4 vCPUs (AMD EPYC)."]}}